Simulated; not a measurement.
{"material": "amorphous Ta₀.₈Zr₀.₂O₂.₄ on Si", "family": "amorphous insulators on silicon, germanium and other cubic channels", "design": {"channel": "Si", "host": "Ta", "guest": "Zr", "share": 0.2, "nitrogen": 0}, "what": "one periodic stack of amorphous Ta₀.₈Zr₀.₂O₂.₄ and Si(001), with two interfaces", "formula": "Ta24Zr6O88Si88", "method": "A stack is periodic, with two abrupt interfaces on Si(001), and has no native oxide, interlayer, hydrogen or fixed charge. The insulator has just enough extra anions to take the electrons of the faces' cut bonds. The insulator was melted and quenched between the faces by the learned potential PET-MAD, with every mass set to 25 u, under restraints that keep the channel whole, its back bonds free of anions, the anions apart and the film unpolarised. Then r²SCAN relaxed it for up to about eight steps at one k-point, with the channel's inner planes held, and lined up the two sides by the potentials at their atoms. The insulator's edges are medians over 6 cells of the glass alone, which PET-MAD quenched and r²SCAN relaxed. They are from PBE0 with 1/ε∞ of exact exchange, in one snapshot of PET-MAD's zero-point and 300 K vibrations. The channel's edges are HSE06's at r²SCAN's lattice, with the valence edge raised as spin–orbit coupling raises r²SCAN's. The code is our DFT code, but for the channel's lattice and spin–orbit shift and the glass's ε∞, which are VASP's.", "check_against_measurements": {"summary": "This method failed its check, against internal photoemission from one group on 12 channels and photoemission from seven groups on silicon. Between channels, a change in the insulator's conduction edge over the channel's valence edge was 0.68 eV off (root mean square), where 0.5 was allowed and predicting no change gives 0.70. A change of insulator was 0.69 eV off for electrons, against 0.64, and 0.87 for holes, against 0.92. Without silica, both were about twice as far off as predicting no change. Against internal photoemission, the conduction edges of insulators other than silica lay 0.5 eV too low on silicon, on average, and 0.5 eV too high on germanium. Barriers for holes were 0.7 eV too high on average, and Al₂O₃'s and HfO₂'s on silicon 0.9 to 2.3 eV too high. Nine of the alloy channels weren't compared, SiGe among them. The channel's gap, which the barrier for electrons subtracts, is unchecked, as are the density, the permittivity and the bonds.", "properties": {}}, "caveats": ["The potential feels no long-range field, and it sets where the ions near the interface end up, and so the interface's dipole. Melting eight pairs again in r²SCAN moved their mean barriers by up to 0.7 eV, and the standard errors leave that out.", "A stack has a gap if r²SCAN gives it over 0.3 eV at its one k-point. The others are averaged in, and the mean is unsound if they are the majority.", "By our own rule, a cell is partly crystallised if its cations' strongest Bragg peak is over half a perfect crystal's. Glassy ones have 0.15 to 0.4 of it, and some lie between.", "The hybrid's gaps of these glasses can miss those of real films by about 2 eV either way. Silica's is 9.9 eV against a measured 8.9 (Afanas'ev and Stesmans, 2000)."], "against_photoemission": "This very pair wasn't compared. In the check's Ta₂O₅ on Si, the barrier for holes is 0.53 eV above one group's measured value. This design may miss by another amount.", "this_stack": {"electron_barrier_ev": 0.902, "hole_barrier_ev": 3.544, "r2scan_gap_at_one_k_point_ev": 1.222}, "mean_of_all_stacks": {"electron_barrier_ev": 0.73, "hole_barrier_ev": 3.716, "percent_with_a_gap": 100.0}, "partly_crystallised": false, "strongest_bragg_peak_of_the_cations": 0.281, "mean_atom_of_the_channel_faces": {"bonds_to_insulator_anions": 2.0, "bonds_to_insulator_cations": 0.0, "bonds_along_the_face": 0.0, "share_with_under_four_bonds": 0.0}, "largest_force_left_ev_angstrom": 0.074, "quench_ps": 13.8, "structure_from_learned_potential": {"lattice_angstrom": [[10.88, 0.0, 0.0], [0.0, 10.88, 0.0], [0.0, 0.0, 30.152]], "sites_fractional": [["Si", 0.0129, 0.0243, 0.4501], ["Si", 0.2297, 0.2262, 0.451], ["Si", 0.9774, 0.4799, 0.4507], ["Si", 0.2735, 0.7698, 0.4469], ["Si", 0.4636, 0.9892, 0.4574], ["Si", 0.7693, 0.274, 0.4524], ["Si", 0.5141, 0.5221, 0.4521], ["Si", 0.7276, 0.7219, 0.4524], ["Si", 0.128, 0.3777, 0.4082], ["Si", 0.3716, 0.1231, 0.4053], ["Si", 0.121, 0.8761, 0.4069], ["Si", 0.3797, 0.6277, 0.4039], ["Si", 0.6212, 0.3753, 0.4083], ["Si", 0.8693, 0.1281, 0.4065], ["Si", 0.622, 0.8817, 0.4134], ["Si", 0.8719, 0.6234, 0.4061], ["Si", 0.0007, 0.2518, 0.3618], ["Si", 0.2473, 0.9983, 0.3604], ["Si", 0.9987, 0.7493, 0.3618], ["Si", 0.2506, 0.501, 0.3616], ["Si", 0.4997, 0.2494, 0.3621], ["Si", 0.7458, 0.9988, 0.3633], ["Si", 0.506, 0.7563, 0.3618], ["Si", 0.7469, 0.4976, 0.3611], ["Si", 0.125, 0.125, 0.3157], ["Si", 0.375, 0.375, 0.3157], ["Si", 0.125, 0.625, 0.3157], ["Si", 0.375, 0.875, 0.3157], ["Si", 0.625, 0.125, 0.3157], ["Si", 0.875, 0.375, 0.3157], ["Si", 0.625, 0.625, 0.3157], ["Si", 0.875, 0.875, 0.3157], ["Si", 0.0, 0.0, 0.2706], ["Si", 0.25, 0.25, 0.2706], ["Si", 0.0, 0.5, 0.2706], ["Si", 0.25, 0.75, 0.2706], ["Si", 0.5, 0.0, 0.2706], ["Si", 0.75, 0.25, 0.2706], ["Si", 0.5, 0.5, 0.2706], ["Si", 0.75, 0.75, 0.2706], ["Si", 0.125, 0.375, 0.2255], ["Si", 0.375, 0.125, 0.2255], ["Si", 0.125, 0.875, 0.2255], ["Si", 0.375, 0.625, 0.2255], ["Si", 0.625, 0.375, 0.2255], ["Si", 0.875, 0.125, 0.2255], ["Si", 0.625, 0.875, 0.2255], ["Si", 0.875, 0.625, 0.2255], ["Si", 0.0, 0.25, 0.1804], ["Si", 0.25, 0.0, 0.1804], ["Si", 0.0, 0.75, 0.1804], ["Si", 0.25, 0.5, 0.1804], ["Si", 0.5, 0.25, 0.1804], ["Si", 0.75, 0.0, 0.1804], ["Si", 0.5, 0.75, 0.1804], ["Si", 0.75, 0.5, 0.1804], ["Si", 0.125, 0.125, 0.1353], ["Si", 0.375, 0.375, 0.1353], ["Si", 0.125, 0.625, 0.1353], ["Si", 0.375, 0.875, 0.1353], ["Si", 0.625, 0.125, 0.1353], ["Si", 0.875, 0.375, 0.1353], ["Si", 0.625, 0.625, 0.1353], ["Si", 0.875, 0.875, 0.1353], ["Si", 0.9991, 0.0025, 0.0875], ["Si", 0.2479, 0.2472, 0.0909], ["Si", 0.0009, 0.5037, 0.0905], ["Si", 0.2474, 0.7495, 0.089], ["Si", 0.5043, 0.0001, 0.0897], ["Si", 0.7515, 0.2444, 0.0896], ["Si", 0.4991, 0.5067, 0.0908], ["Si", 0.7489, 0.7506, 0.0882], ["Si", 0.1207, 0.3719, 0.0471], ["Si", 0.3785, 0.1272, 0.0464], ["Si", 0.1203, 0.87, 0.0424], ["Si", 0.3768, 0.6301, 0.0431], ["Si", 0.6265, 0.3785, 0.0493], ["Si", 0.8724, 0.1239, 0.0393], ["Si", 0.6294, 0.8816, 0.0415], ["Si", 0.8837, 0.6314, 0.0437], ["Si", 0.9774, 0.2784, 0.9974], ["Si", 0.2703, 0.9817, 0.0043], ["Si", 0.9782, 0.771, 0.9901], ["Si", 0.2634, 0.4786, 0.0047], ["Si", 0.4776, 0.2837, 0.0049], ["Si", 0.7657, 0.9845, 0.9892], ["Si", 0.4824, 0.778, 0.9973], ["Si", 0.7723, 0.482, 0.0059], ["O", 0.0249, 0.5336, 0.4991], ["O", 0.1151, 0.1315, 0.456], ["O", 0.7439, 0.2577, 0.8992], ["Ta", 0.4022, 0.754, 0.7908], ["O", 0.5346, 0.6955, 0.6613], ["Zr", 0.1408, 0.9572, 0.7542], ["O", 0.4536, 0.4749, 0.4986], ["O", 0.4535, 0.8536, 0.8563], ["Ta", 0.1273, 0.1232, 0.9096], ["O", 0.9605, 0.4615, 0.6719], ["O", 0.183, 0.5352, 0.9647], ["O", 0.5511, 0.2371, 0.9627], ["Ta", 0.6597, 0.6397, 0.9146], ["O", 0.5391, 0.74, 0.9492], ["Ta", 0.6396, 0.0907, 0.6546], ["O", 0.2822, 0.2446, 0.5006], ["Ta", 0.9689, 0.6554, 0.8013], ["O", 0.6993, 0.6315, 0.7196], ["Ta", 0.02, 0.6101, 0.6533], ["O", 0.6223, 0.6209, 0.4659], ["Zr", 0.3422, 0.2989, 0.646], ["O", 0.4073, 0.941, 0.5936], ["O", 0.6129, 0.915, 0.6472], ["O", 0.2814, 0.119, 0.6187], ["O", 0.8663, 0.9296, 0.5787], ["O", 0.8706, 0.875, 0.9787], ["O", 0.3867, 0.6799, 0.7327], ["Ta", 0.1646, 0.618, 0.9087], ["O", 0.1775, 0.1565, 0.7769], ["O", 0.099, 0.3705, 0.7438], ["O", 0.9909, 0.0895, 0.8762], ["O", 0.2748, 0.7436, 0.9119], ["O", 0.9728, 0.3291, 0.8472], ["O", 0.9433, 0.522, 0.764], ["Zr", 0.3448, 0.1295, 0.5477], ["Ta", 0.4362, 0.4798, 0.5621], ["Ta", 0.649, 0.8932, 0.8356], ["O", 0.4791, 0.6562, 0.5692], ["O", 0.112, 0.9089, 0.6173], ["O", 0.0541, 0.6266, 0.8552], ["Ta", 0.3581, 0.9075, 0.9037], ["O", 0.0333, 0.7119, 0.9451], ["O", 0.7259, 0.1174, 0.7056], ["O", 0.7009, 0.0432, 0.9471], ["O", 0.0157, 0.1276, 0.5903], ["O", 0.4984, 0.2898, 0.8757], ["Ta", 0.7079, 0.5341, 0.7734], ["Ta", 0.5041, 0.7941, 0.6055], ["O", 0.8906, 0.7166, 0.6661], ["Ta", 0.0039, 0.2699, 0.6226], ["O", 0.1983, 0.0201, 0.5395], ["Zr", 0.4151, 0.4531, 0.848], ["O", 0.2225, 0.9817, 0.8799], ["O", 0.7116, 0.7213, 0.6079], ["Ta", 0.7575, 0.816, 0.5585], ["Ta", 0.2653, 0.9499, 0.6371], ["O", 0.7588, 0.8762, 0.7154], ["O", 0.2639, 0.4901, 0.8856], ["Ta", 0.1269, 0.6269, 0.5358], ["O", 0.9167, 0.217, 0.7698], ["O", 0.5064, 0.1907, 0.6551], ["Ta", 0.2607, 0.3164, 0.7463], ["O", 0.3067, 0.2052, 0.7034], ["O", 0.2074, 0.0421, 0.9611], ["O", 0.6922, 0.5609, 0.9706], ["O", 0.0449, 0.2311, 0.952], ["Ta", 0.7159, 0.7545, 0.6778], ["O", 0.7216, 0.2335, 0.5016], ["O", 0.7189, 0.1587, 0.6053], ["O", 0.7956, 0.6676, 0.8068], ["O", 0.5494, 0.5507, 0.8845], ["O", 0.0036, 0.0165, 0.7979], ["O", 0.7029, 0.785, 0.8816], ["O", 0.6084, 0.4257, 0.5696], ["O", 0.369, 0.3795, 0.989], ["O", 0.3501, 0.6274, 0.8249], ["Ta", 0.9253, 0.3541, 0.728], ["O", 0.0649, 0.7902, 0.5442], ["O", 0.8742, 0.378, 0.4652], ["O", 0.1807, 0.2203, 0.8636], ["O", 0.6164, 0.051, 0.8561], ["O", 0.2817, 0.8711, 0.7872], ["O", 0.7592, 0.3991, 0.7331], ["O", 0.9988, 0.9781, 0.7132], ["O", 0.3364, 0.7664, 0.6362], ["O", 0.1589, 0.3363, 0.6288], ["O", 0.5675, 0.8155, 0.7863], ["O", 0.7794, 0.9421, 0.8017], ["O", 0.3949, 0.3031, 0.5768], ["O", 0.9402, 0.2347, 0.6797], ["Ta", 0.8242, 0.3831, 0.8711], ["Zr", 0.7319, 0.299, 0.5625], ["O", 0.872, 0.383, 0.9837], ["O", 0.4702, 0.0616, 0.5047], ["O", 0.8068, 0.5412, 0.8962], ["O", 0.3506, 0.3553, 0.7963], ["O", 0.2556, 0.9513, 0.6979], ["Ta", 0.0442, 0.9629, 0.5576], ["Ta", 0.584, 0.1655, 0.9058], ["Ta", 0.3598, 0.615, 0.6761], ["O", 0.968, 0.9883, 0.4998], ["O", 0.7914, 0.7555, 0.5008], ["O", 0.403, 0.4901, 0.6301], ["O", 0.4497, 0.0461, 0.9183], ["O", 0.8939, 0.357, 0.5856], ["O", 0.3714, 0.88, 0.9801], ["Ta", 0.0428, 0.1766, 0.8192], ["O", 0.551, 0.5281, 0.7915], ["O", 0.7447, 0.4076, 0.8194], ["O", 0.0348, 0.5959, 0.5933], ["O", 0.1794, 0.6311, 0.6762], ["Zr", 0.8535, 0.0215, 0.7463], ["O", 0.2605, 0.534, 0.5563], ["O", 0.6046, 0.8799, 0.5551], ["O", 0.222, 0.6921, 0.4888], ["O", 0.3709, 0.8719, 0.4655], ["O", 0.0451, 0.7776, 0.771], ["O", 0.3252, 0.4405, 0.7039]]}, "structure_after_r2scan": {"lattice_angstrom": [[10.88, 0.0, 0.0], [0.0, 10.88, 0.0], [0.0, 0.0, 30.152]], "sites_fractional": [["Si", 0.0186, 0.0236, 0.4494], ["Si", 0.233, 0.2253, 0.4503], ["Si", 0.9794, 0.4791, 0.449], ["Si", 0.2776, 0.7705, 0.4456], ["Si", 0.4678, 0.9878, 0.4554], ["Si", 0.7727, 0.2741, 0.4518], ["Si", 0.5187, 0.5231, 0.4509], ["Si", 0.7309, 0.7214, 0.4504], ["Si", 0.131, 0.3774, 0.408], ["Si", 0.3737, 0.1225, 0.4048], ["Si", 0.1234, 0.8751, 0.4066], ["Si", 0.3819, 0.6268, 0.4035], ["Si", 0.6232, 0.3741, 0.4083], ["Si", 0.8722, 0.1269, 0.4068], ["Si", 0.6256, 0.8819, 0.4129], ["Si", 0.8741, 0.6226, 0.405], ["Si", 0.0021, 0.252, 0.3617], ["Si", 0.2481, 0.9986, 0.36], ["Si", 0.9999, 0.7499, 0.3612], ["Si", 0.2514, 0.5014, 0.361], ["Si", 0.5003, 0.2497, 0.3616], ["Si", 0.7479, 0.9997, 0.3627], ["Si", 0.5072, 0.7567, 0.3614], ["Si", 0.7473, 0.4971, 0.3606], ["Si", 0.125, 0.125, 0.3157], ["Si", 0.375, 0.375, 0.3157], ["Si", 0.125, 0.625, 0.3157], ["Si", 0.375, 0.875, 0.3157], ["Si", 0.625, 0.125, 0.3157], ["Si", 0.875, 0.375, 0.3157], ["Si", 0.625, 0.625, 0.3157], ["Si", 0.875, 0.875, 0.3157], ["Si", 0.0, 0.0, 0.2706], ["Si", 0.25, 0.25, 0.2706], ["Si", 0.0, 0.5, 0.2706], ["Si", 0.25, 0.75, 0.2706], ["Si", 0.5, 0.0, 0.2706], ["Si", 0.75, 0.25, 0.2706], ["Si", 0.5, 0.5, 0.2706], ["Si", 0.75, 0.75, 0.2706], ["Si", 0.125, 0.375, 0.2255], ["Si", 0.375, 0.125, 0.2255], ["Si", 0.125, 0.875, 0.2255], ["Si", 0.375, 0.625, 0.2255], ["Si", 0.625, 0.375, 0.2255], ["Si", 0.875, 0.125, 0.2255], ["Si", 0.625, 0.875, 0.2255], ["Si", 0.875, 0.625, 0.2255], ["Si", 0.0, 0.25, 0.1804], ["Si", 0.25, 0.0, 0.1804], ["Si", 0.0, 0.75, 0.1804], ["Si", 0.25, 0.5, 0.1804], ["Si", 0.5, 0.25, 0.1804], ["Si", 0.75, 0.0, 0.1804], ["Si", 0.5, 0.75, 0.1804], ["Si", 0.75, 0.5, 0.1804], ["Si", 0.125, 0.125, 0.1353], ["Si", 0.375, 0.375, 0.1353], ["Si", 0.125, 0.625, 0.1353], ["Si", 0.375, 0.875, 0.1353], ["Si", 0.625, 0.125, 0.1353], ["Si", 0.875, 0.375, 0.1353], ["Si", 0.625, 0.625, 0.1353], ["Si", 0.875, 0.875, 0.1353], ["Si", 0.9993, 0.0013, 0.0876], ["Si", 0.2483, 0.2452, 0.0908], ["Si", 0.0014, 0.5025, 0.0906], ["Si", 0.2477, 0.7486, 0.0894], ["Si", 0.5026, 0.9999, 0.0892], ["Si", 0.7521, 0.2437, 0.0896], ["Si", 0.5018, 0.504, 0.0914], ["Si", 0.7475, 0.7504, 0.0885], ["Si", 0.1214, 0.3698, 0.0473], ["Si", 0.3734, 0.1227, 0.0447], ["Si", 0.1181, 0.8667, 0.0422], ["Si", 0.3779, 0.6262, 0.0448], ["Si", 0.6258, 0.3752, 0.0489], ["Si", 0.872, 0.1218, 0.0394], ["Si", 0.6256, 0.878, 0.041], ["Si", 0.8785, 0.6268, 0.0444], ["Si", 0.9807, 0.2737, 0.9983], ["Si", 0.2679, 0.9724, 0.0023], ["Si", 0.9699, 0.7681, 0.9933], ["Si", 0.2661, 0.477, 0.0066], ["Si", 0.4749, 0.2807, 0.0057], ["Si", 0.7625, 0.9823, 0.991], ["Si", 0.48, 0.769, 0.9978], ["Si", 0.7735, 0.4751, 0.0052], ["O", 0.0312, 0.5331, 0.4969], ["O", 0.1173, 0.1328, 0.4573], ["O", 0.7298, 0.2504, 0.8938], ["Ta", 0.4139, 0.729, 0.7913], ["O", 0.5453, 0.6976, 0.66], ["Zr", 0.1554, 0.9508, 0.7555], ["O", 0.46, 0.4749, 0.498], ["O", 0.4474, 0.8359, 0.8574], ["Ta", 0.1301, 0.1219, 0.9082], ["O", 0.9721, 0.4638, 0.6735], ["O", 0.1874, 0.5442, 0.968], ["O", 0.5511, 0.2293, 0.9643], ["Ta", 0.6473, 0.6238, 0.913], ["O", 0.5336, 0.7227, 0.9498], ["Ta", 0.6499, 0.0902, 0.6535], ["O", 0.2872, 0.2437, 0.5001], ["Ta", 0.9706, 0.6522, 0.8009], ["O", 0.7287, 0.6174, 0.7104], ["Ta", 0.03, 0.6084, 0.6501], ["O", 0.6252, 0.6225, 0.4656], ["Zr", 0.3506, 0.2971, 0.646], ["O", 0.4197, 0.9447, 0.5934], ["O", 0.6292, 0.9147, 0.6446], ["O", 0.2903, 0.12, 0.6183], ["O", 0.8759, 0.9285, 0.5779], ["O", 0.8674, 0.8739, 0.9796], ["O", 0.3858, 0.6738, 0.7302], ["Ta", 0.1465, 0.6178, 0.9122], ["O", 0.1855, 0.1504, 0.7772], ["O", 0.1041, 0.3658, 0.7479], ["O", 0.9948, 0.0867, 0.8753], ["O", 0.2562, 0.7432, 0.9103], ["O", 0.9574, 0.3202, 0.842], ["O", 0.9406, 0.5132, 0.7657], ["Zr", 0.3539, 0.1291, 0.5461], ["Ta", 0.4451, 0.4782, 0.5613], ["Ta", 0.6506, 0.8868, 0.8347], ["O", 0.4858, 0.6574, 0.5684], ["O", 0.1237, 0.9098, 0.6173], ["O", 0.0448, 0.6269, 0.8565], ["Ta", 0.3488, 0.9005, 0.9019], ["O", 0.0186, 0.7053, 0.9471], ["O", 0.7399, 0.1083, 0.704], ["O", 0.7001, 0.0392, 0.9473], ["O", 0.0263, 0.126, 0.5882], ["O", 0.4774, 0.2696, 0.8806], ["Ta", 0.7172, 0.5395, 0.7684], ["Ta", 0.5161, 0.7958, 0.6034], ["O", 0.9062, 0.7236, 0.6595], ["Ta", 0.0146, 0.2687, 0.6201], ["O", 0.2085, 0.0165, 0.5388], ["Zr", 0.3875, 0.4284, 0.8576], ["O", 0.2279, 0.987, 0.8734], ["O", 0.719, 0.7187, 0.6042], ["Ta", 0.7678, 0.8162, 0.5558], ["Ta", 0.2768, 0.9511, 0.6372], ["O", 0.7709, 0.8662, 0.7145], ["O", 0.2367, 0.4792, 0.8885], ["Ta", 0.135, 0.6229, 0.5341], ["O", 0.9239, 0.2055, 0.7662], ["O", 0.5143, 0.1874, 0.6563], ["Ta", 0.268, 0.3179, 0.7462], ["O", 0.3083, 0.2047, 0.7031], ["O", 0.2086, 0.0191, 0.9554], ["O", 0.6965, 0.548, 0.9671], ["O", 0.0521, 0.2234, 0.9533], ["Ta", 0.7311, 0.7514, 0.6735], ["O", 0.7262, 0.2326, 0.5014], ["O", 0.7278, 0.1639, 0.605], ["O", 0.7966, 0.6725, 0.8021], ["O", 0.5358, 0.5276, 0.885], ["O", 0.0129, 0.0088, 0.7983], ["O", 0.6925, 0.7665, 0.8788], ["O", 0.6184, 0.4306, 0.5685], ["O", 0.3692, 0.3783, 0.9874], ["O", 0.359, 0.602, 0.8256], ["Ta", 0.9312, 0.3498, 0.7264], ["O", 0.0738, 0.7861, 0.5452], ["O", 0.8764, 0.3788, 0.4652], ["O", 0.1782, 0.2262, 0.8629], ["O", 0.6112, 0.0398, 0.8568], ["O", 0.2857, 0.8403, 0.7845], ["O", 0.7667, 0.3907, 0.73], ["O", 0.0132, 0.9701, 0.7143], ["O", 0.3489, 0.7698, 0.6351], ["O", 0.1691, 0.3365, 0.6269], ["O", 0.5626, 0.8278, 0.7853], ["O", 0.7839, 0.9397, 0.8024], ["O", 0.4054, 0.3028, 0.576], ["O", 0.952, 0.2341, 0.6771], ["Ta", 0.8055, 0.3741, 0.8637], ["Zr", 0.7408, 0.3023, 0.5615], ["O", 0.876, 0.3781, 0.9834], ["O", 0.4768, 0.0604, 0.5029], ["O", 0.7958, 0.5287, 0.8903], ["O", 0.3592, 0.3521, 0.7969], ["O", 0.2672, 0.953, 0.698], ["Ta", 0.0542, 0.9595, 0.5571], ["Ta", 0.5789, 0.1506, 0.9087], ["Ta", 0.3688, 0.6165, 0.6734], ["O", 0.9773, 0.9837, 0.4995], ["O", 0.7995, 0.7553, 0.4981], ["O", 0.4152, 0.487, 0.6297], ["O", 0.4488, 0.0304, 0.9202], ["O", 0.9039, 0.3573, 0.5842], ["O", 0.3686, 0.868, 0.9801], ["Ta", 0.0464, 0.1722, 0.8171], ["O", 0.5617, 0.5824, 0.7783], ["O", 0.716, 0.4062, 0.8136], ["O", 0.0402, 0.5848, 0.5905], ["O", 0.1901, 0.6329, 0.6712], ["Zr", 0.8641, 0.011, 0.746], ["O", 0.2697, 0.5333, 0.5557], ["O", 0.6147, 0.8808, 0.5529], ["O", 0.2289, 0.6924, 0.4881], ["O", 0.3737, 0.8725, 0.4649], ["O", 0.0469, 0.7714, 0.77], ["O", 0.3287, 0.4384, 0.7029]]}, "definitions": "The barrier for holes is the channel's valence edge less the insulator's, and that for electrons is the insulator's conduction edge less the channel's. By our own rule, the glass's valence edge passes over one filled level for every 20 anions, which in oxides usually puts it 0.2 to 0.7 eV under the highest, and with nitrogen can put it further. Its conduction edge passes over up to as many empty levels that are spread over fewer than ten atoms.", "run_times": ["r²SCAN and HSE06 on the channel's crystal in our DFT code (8 atoms): 26 s on 16 vCPUs (Intel Xeon).", "melt, quench and vibrations of the glass with PET-MAD, 6 runs (102 atoms): 1,715 to 2,335 s each on 4 vCPUs (AMD EPYC).", "r²SCAN relaxation of the glass in our DFT code, 6 runs (102 atoms): 155 to 706 s each on 16 vCPUs (AMD EPYC, Intel Xeon).", "levels of the glass in our DFT code, once with HSE06 and twice with dielectric-dependent PBE0, 6 runs (102 atoms): 249 to 494 s each on 16 vCPUs (AMD EPYC, Intel Xeon).", "melt and quench of the insulator on the channel with PET-MAD, 10 runs (206 atoms): 583 to 1,269 s each on 16 vCPUs (AMD EPYC, Intel Xeon).", "r²SCAN relaxation of the stack in our DFT code, 10 runs (206 atoms): 92 to 296 s each on 16 vCPUs (AMD EPYC, Intel Xeon)."]}